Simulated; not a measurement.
{"formula": "Sr2MnMoO6", "space_group": "I4/m", "property": "magnetic ground state among collinear orders", "method": {"name": "r²SCAN+U (U = 1.7 eV on Mn and 2.7 eV on Mo)", "program": "dft", "known_error": "On oxides and halides with a U in our tests, it told rightly whether a magnet has a net moment or is an antiferromagnet in 158 of 184, missed measured ordered moments by 0.3 μB on average, and gave an order to 10 of 11 that really have none. Its competing phases and elements may have used one too. Put on one zero, their energies agreed within 0.13 meV per atom in nine of ten, but about one magnetic run in fifty ended in another state."}, "notes": ["The moments are spins alone, and a site's is that within a sphere whose radius is about 0.4 of its atom's shortest bond. That holds only a third to three quarters of a 4d or 5d ion's spin.", "A label such as O2 counts that element's sites, in the structure's order.", "The gap in r²SCAN+U may be too narrow, but a U on Mo or W can also open a gap in a crystal that is really a metal."], "caution": "Some of these results are doubtful; see the notes after them.", "structure": {"cell": {"a": 5.489, "c": 8.206}, "sites": [["Sr", "4d", 0, 0.5, 0.25], ["Mn", "2a", 0, 0, 0], ["Mo", "2b", 0, 0, 0.5], ["O", "4e", 0, 0, 0.2695], ["O", "8h", 0.2008, 0.2904, 0]], "relaxed_in": "r²SCAN+U (U = 1.7 eV on Mn and 2.7 eV on Mo)", "starting_structure": "a calculated one from the Materials Project"}, "values": {"magnetic_order": "antiferromagnetic", "kind_of_order_is_decided_in_this_method": true, "net_moment_μB_per_formula_unit": 0.0, "site_moments_μB": {"Mn": [3.36, -3.36], "Mo": [0.49, -0.49], "O2": [0.02, -0.02]}, "list_of_orders": [{"order": "the ground state's order (spins opposed in half of the Mn–Mo pairs at 3.88 Å and none at 4.11 Å)", "energy_meV_per_magnetic_atom": -13.4}, {"order": "spins opposed in half of the Mn–Mo pairs at 3.88 Å and all at 4.11 Å", "energy_meV_per_magnetic_atom": -8.8}, {"order": "parallel spins", "energy_meV_per_magnetic_atom": 0}, {"order": "spins opposed in half of the Mn–Mo pairs at 3.88 Å and half at 4.11 Å", "energy_meV_per_magnetic_atom": 1.1}, {"order": "Mn opposed to Mo (spins opposed in all of the Mn–Mo pairs at 3.88 Å and all at 4.11 Å)", "energy_meV_per_magnetic_atom": 11.4}]}, "ground_state": {"method": "r²SCAN+U", "program": "dft", "energy_above_hull_meV_per_atom": 21}, "notes_on_the_results": {"notes": ["By their coarse meshes of k-points, the list's energies can be several meV off.", "Started from a learned potential's guess instead, DFT relaxes the crystal into another form, with space group I4/m and 12.82 Å³ per atom, which is 17 meV per atom lower. That form is antiferromagnetic, with moments of up to 4.14 μB within atomic spheres.", "The crystal lies 21 meV per atom above another structure of this formula, a measured one (COD 1532956) in space group P2_1/c.", "Spins are opposed in half of the Mn–Mo pairs at 3.88 Å and in none at 4.10 Å. The spins form alternating (110) layers, 3.9 Å apart. The pairs that O bridges at over 140° are Mn–O–Mo at 3.88 Å (160°), half opposed; and Mn–O–Mo at 4.10 Å (180°), all parallel.", "This is the lowest state found from seven collinear starts. The list's distances and energies, per Mn or Mo atom, are from rougher runs with fewer k-points, on the structure relaxed from parallel spins. With the two compared states relaxed and with the full k-points, this state lies 15.2 meV per Mn or Mo atom below parallel spins. The list leaves out further states, from +2.6 up. In the list, the state at +11.4 is a metal.", "The electrons with a U may settle in several states, and this is the lowest that a search found in this cell."]}}